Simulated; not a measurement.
{"title": "AsH₃(g) → AsH₂* + H*, at the two atoms of one dimer (bare Ge and bare Ge) on Si(001)-2×1", "sort": "dissociative adsorption", "process": "epitaxy on Si from the vapour, or its doping, pretreatment or contamination", "equation": "AsH₃(g) → AsH₂* + H*", "surface": "Si(001)-2×1: rows of dimers, eight to a cell. It is clean. The site is the two atoms of one dimer (Ge and Ge), which are bare. In the equation, * marks a group on the surface.", "molecules": ["arsine"], "series": [{"series": "dissociative adsorption, as the site's atoms change (reaction: AsH₃(g) → AsH₂* + H*; crystal: Si; face: (001)-2×1; cover of the other sites: none; site: the two atoms of one dimer)", "what_changes": "the site's atoms", "here": "at the two atoms of one dimer (bare Ge and bare Ge)"}, {"series": "dissociative adsorption, as the reaction changes (crystal: Si; face: (001)-2×1; cover of the other sites: none; at the two atoms of one dimer (bare Ge and bare Ge))", "what_changes": "the reaction", "here": "AsH₃(g) → AsH₂* + H*"}, {"series": "dissociative adsorption, as the crystal changes (reaction: AsH₃(g) → AsH₂* + H*; face: (001)-2×1; cover of the other sites: none; strain: that of growth on Si; at the two atoms of one dimer (bare Ge and bare Ge))", "what_changes": "the crystal", "here": "Si"}, {"series": "dissociative adsorption, as the cover of the other sites changes (reaction: AsH₃(g) → AsH₂* + H*; crystal: Si; face: (001)-2×1; at the two atoms of one dimer (bare Ge and bare Ge))", "what_changes": "the cover of the other sites", "here": "none"}, {"series": "dissociative adsorption, as the site changes (reaction: AsH₃(g) → AsH₂* + H*; crystal: Si; face: (001)-2×1; cover of the other sites: none; site's atoms: Ge and Ge)", "what_changes": "the site", "here": "at the two atoms of one dimer (bare Ge and bare Ge)"}], "method": {"slab": "The slab has 7 atomic layers, and was built at the bulk's r²SCAN+rVV10 lattice constants. Its lowest two layers are held, as is the underside's ending of H. The top's reconstruction and cover were chosen, and weren't tested against others. For this record DFT relaxed all but the 64 held atoms of the slab's 144 (Ge₂Si₁₁₀H₃₂), in a periodic cell of 15.37 by 15.37 Å at 90° (2.36 nm²) that is 25 Å high.", "dft": "Plane-wave PAW DFT in our DFT code, with a cutoff of 510 eV (around which the plane waves fade out), the single k-point (0.25, 0.25), Gaussian smearing of 0.02 eV and a dipole correction. Each gas is one molecule in a box, at the same cutoff. Structures were converged on r²SCAN+rVV10's own forces, to 0.03 eV/Å unless a doubt says otherwise, by our optimiser, in which a learned potential only chooses the next point. Each energy is then a single point with a search for lower electronic states, magnetic ones included. The values in HSE06-D3(BJ), rev-vdW-DF2 and RPBE are such single points on r²SCAN+rVV10's structures, and not those methods' own minima or saddles. RPBE has no dispersion term, so can put a state that dispersion binds, as it does a large adsorbed molecule, far too high.", "search": "Paths were searched with the potential PET-MAD (PET-MAD-S 1.6, learned from r²SCAN without spin), with D3(BJ) added. From 2 choices of reacting atoms it relaxed 214 poses with the bonds half made, tried to climb from 26 of them to saddles, and drove the bonds from 36 other starts, and found 29 paths, repeats included. Some of those tries were on this slab with its other bare atoms of group IV capped by H, since the potential can let them catch the fragments. A saddle from there was only a first guess on the bare slab. 4 of the lowest paths were then tried in DFT. The record gives one that runs downhill from the gas if there is one, and otherwise the lowest, preferring those without side reactions. Each saddle has a negative curvature in DFT, and was followed down on both sides. A lower path, or another reaction altogether, may exist. Any barrier between the gas and the path's start wasn't searched for in DFT.", "zero_point_terms": "They are harmonic, from the vibrations of 10 atoms at and around the reacting bonds, with all the others held. Each is for r²SCAN+rVV10's own states, and needn't suit a method whose value is between others. ", "warnings": "The optimiser's points go through the program's interface for dynamics, which can warn of a trajectory's energy whenever the search jumps to an unrelated structure. A real change of electronic state at a given structure shows against its single point, and is then listed as a doubt."}, "known_errors": ["This sort of step missed our check against measurements. Against 3 measured activation energies of hydrides' and HCl's sticking on Si(001) and Ge(001), with zero-point terms added and the lowest of our mechanisms for each, r²SCAN+rVV10 was off by 0.33 eV on average (98% of their mean size), and too low in each. On the same structures the error was 0.26 eV (77%) in HSE06-D3(BJ), 0.21 eV (62%) in rev-vdW-DF2, 0.19 eV (57%) in RPBE. An apparent activation energy of sticking is only a rough measure of the saddle's energy from the gas.", "In 94 random steps of this kind, a second search with two to four times the tries found a path more than 0.1 eV lower, or one with no barrier, in 6, where barriers averaged 1.0 eV. Six slower ones hadn't ended, and neither search can find a mechanism that wasn't among its routes.", "On our structures, mostly of non-metals, VASP's single points repeated 133 of r²SCAN+rVV10's barriers to 0.008 eV on average (1% of their mean size), and 159 reaction energies to 0.012 eV (1%). A finer k-mesh moved such values by under 0.01 eV on average (under 1%), and by 0.17 eV at most.", "Energies are electronic ones, extrapolated to no smearing, with no zero-point, thermal or entropy terms and no spin–orbit coupling. They hold for this slab and coverage, and the slab's size wasn't varied for this case."], "doubts": ["Some of these results are doubtful; see the notes after them."], "reacting_bonds": {"site_and_mechanism": "AsH₂ goes to a surface Ge atom and H to the other", "bonds_to_form": ["As145–Ge11", "H146–Ge12"], "bonds_to_break": ["As145–H146"]}, "outcome": "One saddle was found on the path.", "values": [{"quantity": "barrier", "definition": "The energy of the saddle less that of the adsorbed complex. The path itself starts 0.05 eV above the latter, and no barrier between those two was calculated.", "eV": {"r²SCAN+rVV10": 0.81, "HSE06-D3(BJ)": 0.93, "rev-vdW-DF2": 0.83, "RPBE": 0.83}, "agreement": "The slab's 3 methods with dispersion span 0.12 eV, or 15% of r²SCAN+rVV10's value.", "zero_point_term_to_add_eV": {"r²SCAN+rVV10": -0.09}}, {"quantity": "saddle's energy from the gas", "definition": "The energy of the saddle less that of the reactants apart. It's negative where the saddle lies below the gas's level.", "eV": {"r²SCAN+rVV10": -0.17, "HSE06-D3(BJ)": -0.24, "rev-vdW-DF2": 0.01, "RPBE": 0.45}, "agreement": "The slab's 3 methods with dispersion lie on both sides of zero, and span 0.25 eV, or 147% of r²SCAN+rVV10's value. RPBE, without dispersion, has the opposite sign to r²SCAN+rVV10.", "zero_point_term_to_add_eV": {"r²SCAN+rVV10": -0.03}}, {"quantity": "reverse barrier", "definition": "The energy of the saddle less that of the path's end.", "eV": {"r²SCAN+rVV10": 1.68, "HSE06-D3(BJ)": 1.71, "rev-vdW-DF2": 1.56, "RPBE": 1.55}, "agreement": "The slab's 3 methods with dispersion span 0.15 eV, or 9% of r²SCAN+rVV10's value.", "zero_point_term_to_add_eV": {"r²SCAN+rVV10": -0.08}}, {"quantity": "adsorption energy", "definition": "The energy of the adsorbed complex less that of the reactants apart. It's negative where the gas binds, before it reacts. Only places near the reacting sites were searched.", "eV": {"r²SCAN+rVV10": -0.98, "HSE06-D3(BJ)": -1.17, "rev-vdW-DF2": -0.81, "RPBE": -0.38}, "agreement": "The slab's 3 methods with dispersion agree on the sign, and span 0.36 eV, or 37% of r²SCAN+rVV10's value. RPBE, without dispersion, has the same sign as r²SCAN+rVV10.", "zero_point_term_to_add_eV": {"r²SCAN+rVV10": 0.07}}, {"quantity": "reaction energy", "definition": "The energy of the path's end less that of the reactants apart. It's negative where the step releases energy. The product is the minimum in which this path ends, and may not be the lowest.", "eV": {"r²SCAN+rVV10": -1.85, "HSE06-D3(BJ)": -1.95, "rev-vdW-DF2": -1.54, "RPBE": -1.1}, "agreement": "The slab's 3 methods with dispersion agree on the sign, and span 0.41 eV, or 22% of r²SCAN+rVV10's value. RPBE, without dispersion, has the same sign as r²SCAN+rVV10.", "zero_point_term_to_add_eV": {"r²SCAN+rVV10": 0.05}}], "rate_constants": {"about": "log₁₀ of rates in s⁻¹ over one saddle at one site, by harmonic transition-state theory. Each takes its method's energies, and r²SCAN+rVV10's quantum vibrations of the atoms that the zero-point terms cover, with those under 50 cm⁻¹ raised to that. The spread is that of the methods with dispersion. It isn't the whole error, since tunnelling, other paths, anharmonic motion and the other atoms' entropy are left out. None is given where a barrier is too low for the theory, or from a molecule that the method binds by under 3kT. They haven't been checked against measurements, and aren't rates of growth or etching.", "tables": [{"of": "From the gas over the saddle. It's for a free site and an ideal gas at 1 Torr, and holds while adsorbed molecules mostly desorb again. None is given where they would mostly fill the site.", "rates": [{"celsius": 400, "log10_per_second": {"r²SCAN+rVV10": 3.4, "HSE06-D3(BJ)": 3.9, "rev-vdW-DF2": 2.0, "RPBE": -1.3}, "spread_in_decades": 1.9}, {"celsius": 600, "log10_per_second": {"r²SCAN+rVV10": 3.2, "HSE06-D3(BJ)": 3.6, "rev-vdW-DF2": 2.1, "RPBE": -0.4}, "spread_in_decades": 1.5}, {"celsius": 800, "log10_per_second": {"r²SCAN+rVV10": 3.1, "HSE06-D3(BJ)": 3.5, "rev-vdW-DF2": 2.3, "RPBE": 0.2}, "spread_in_decades": 1.2}, {"celsius": 1000, "log10_per_second": {"r²SCAN+rVV10": 3.1, "HSE06-D3(BJ)": 3.4, "rev-vdW-DF2": 2.4, "RPBE": 0.7}, "spread_in_decades": 1.0}]}, {"of": "From the adsorbed complex over the saddle. The molecule can desorb instead, so this doesn't rank gases by how readily they react. ", "rates": [{"celsius": 400, "log10_per_second": {"r²SCAN+rVV10": 7.1, "HSE06-D3(BJ)": 6.1, "rev-vdW-DF2": 6.9, "RPBE": 6.9}, "spread_in_decades": 1.0}, {"celsius": 600, "log10_per_second": {"r²SCAN+rVV10": 8.3, "HSE06-D3(BJ)": 7.6, "rev-vdW-DF2": 8.2, "RPBE": 8.2}, "spread_in_decades": 0.7}, {"celsius": 800, "log10_per_second": {"r²SCAN+rVV10": 9.1, "HSE06-D3(BJ)": 8.6, "rev-vdW-DF2": 9.0, "RPBE": 9.0}, "spread_in_decades": 0.5}, {"celsius": 1000, "log10_per_second": {"r²SCAN+rVV10": 9.7, "HSE06-D3(BJ)": 9.2, "rev-vdW-DF2": 9.6, "RPBE": null}, "spread_in_decades": 0.5}]}, {"of": "Backwards from the path's end over the saddle.", "rates": [{"celsius": 400, "log10_per_second": {"r²SCAN+rVV10": 0.9, "HSE06-D3(BJ)": 0.7, "rev-vdW-DF2": 1.8, "RPBE": 1.9}, "spread_in_decades": 1.1}, {"celsius": 600, "log10_per_second": {"r²SCAN+rVV10": 3.7, "HSE06-D3(BJ)": 3.5, "rev-vdW-DF2": 4.4, "RPBE": 4.5}, "spread_in_decades": 0.9}, {"celsius": 800, "log10_per_second": {"r²SCAN+rVV10": 5.5, "HSE06-D3(BJ)": 5.3, "rev-vdW-DF2": 6.1, "RPBE": 6.1}, "spread_in_decades": 0.8}, {"celsius": 1000, "log10_per_second": {"r²SCAN+rVV10": 6.7, "HSE06-D3(BJ)": 6.6, "rev-vdW-DF2": 7.2, "RPBE": 7.2}, "spread_in_decades": 0.6}]}]}, "notes": ["HSE06-D3(BJ)'s values are less sure, since the program warned of the surface before the step, the saddle, the path's end and the adsorbed complex (dispersion reference change)."], "states": {"about": "All of these are r²SCAN+rVV10's, unless a key names another method. An atom's number is its place in the cell, and a bonded neighbour is any atom within about 1.3 times the sum of the covalent radii, which at a saddle can be a mere contact. Energies count from the surface before the step, with any arriving gas far away. An imaginary wavenumber is from DFT's curvature along a direction that the optimiser's model gave, so its size is a lower limit. Stiff vibrations are the harmonic ones above 1300 cm⁻¹, of the atoms around the reacting bonds alone. Bader's charges are left out where their basins were doubtful, and on a slab with covalent bonds between like atoms, where their signs can mislead. Löwdin's are on another scale, and are too positive by the electrons that their orbitals miss, as their mean shows. A slab's gap and edges are those of the whole thin slab at its k-points, surface states and underside included, so they aren't the material's own. Those points omit Γ, so they can overstate even the slab's gap, and serve only to compare states. Where a molecule has no bound empty level, its LUMO is a state of its box. The dipole is the whole cell's, and is positive where its positive end is on top.", "in_order": [{"state": "the surface before the step", "is": "a minimum", "bonded_neighbours_Å": {"Ge11": "Si23 2.38, Si27 2.38, Ge12 2.52", "Ge12": "Si28 2.47, Si24 2.47, Ge11 2.52"}, "loewdin_charges_e": {"Ge11": 0.19, "Ge12": -0.13, "mean of all atoms": 0.04}, "gap_eV": {"r²SCAN+rVV10": 0.61, "HSE06-D3(BJ)": 0.98}, "band_edges_from_the_vacuum_eV": {"r²SCAN+rVV10": {"highest_filled": -5.32, "lowest_empty": -4.72}, "HSE06-D3(BJ)": {"highest_filled": -5.48, "lowest_empty": -4.5}}, "dipole_e_Å": -0.29}, {"state": "the arriving gas", "is": "a molecule of AsH₃", "lengths_Å": {"As145–H146": 1.52}, "stiff_vibrations_per_cm": [2189, 2204, 2204], "bonded_neighbours_Å": {"As145": "H148 1.52, H147 1.52, H146 1.52", "H146": "As145 1.52"}, "loewdin_charges_e": {"As145": 0.09, "H146": 0.03, "mean of all atoms": 0.04}, "homo_lumo_gap_eV": {"r²SCAN+rVV10": 6.79, "HSE06-D3(BJ)": 6.85}}, {"state": "the adsorbed complex", "is": "a minimum off the path, the lowest that was found with the gas whole, which may lie at another site", "energy_eV": -0.98, "lengths_Å": {"As145–H146": 1.51, "As145–Si16": 2.42, "As145–Si32": 3.7}, "stiff_vibrations_per_cm": [2140, 2261, 2279], "bonded_neighbours_Å": {"Si16": "Si28 2.36, Si32 2.36, Si15 2.42, As145 2.42", "Si32": "Si47 2.34, Si16 2.36, Si48 2.38, Si4 2.39", "As145": "H148 1.50, H147 1.50, H146 1.51, Si16 2.42", "H146": "As145 1.51"}, "loewdin_charges_e": {"Si16": 0.12, "Si32": 0.04, "As145": 0.44, "H146": 0.06, "mean of all atoms": 0.04}, "gap_eV": {"r²SCAN+rVV10": 0.62, "HSE06-D3(BJ)": 1.0}, "dipole_e_Å": 0.21, "other_bonds_since_the_reactants": "Si16–As145 formed"}, {"state": "the path's start", "is": "a minimum", "energy_eV": -0.93, "lengths_Å": {"As145–Ge11": 2.51, "H146–Ge12": 4.58, "As145–H146": 1.5}}, {"state": "the saddle", "is": "a saddle", "energy_eV": -0.17, "lengths_Å": {"As145–Ge11": 2.46, "H146–Ge12": 2.01, "As145–H146": 1.7}, "angles_deg": {"H146–As145–Ge11": 83, "As145–H146–Ge12": 120}, "imaginary_wavenumber_per_cm": 872, "stiff_vibrations_per_cm": [2122, 2242], "bonded_neighbours_Å": {"Ge11": "Si23 2.39, Si27 2.39, As145 2.46, Ge12 2.53", "Ge12": "Si28 2.43, Si24 2.43, Ge11 2.53", "As145": "H148 1.50, H147 1.52, H146 1.70, Ge11 2.46", "H146": "As145 1.70"}, "loewdin_charges_e": {"Ge11": 0.0, "Ge12": -0.16, "As145": 0.27, "H146": 0.06, "mean of all atoms": 0.04}, "gap_eV": {"r²SCAN+rVV10": 0.64, "HSE06-D3(BJ)": 1.02}, "dipole_e_Å": 0.09}, {"state": "the path's end", "is": "a minimum", "energy_eV": -1.85, "lengths_Å": {"As145–Ge11": 2.44, "H146–Ge12": 1.53, "As145–H146": 4.12}, "stiff_vibrations_per_cm": [2069, 2107, 2150], "bonded_neighbours_Å": {"Ge11": "Si23 2.40, Si27 2.40, As145 2.44, Ge12 2.50", "Ge12": "H146 1.53, Si28 2.40, Si24 2.40, Ge11 2.50", "As145": "H148 1.52, H147 1.53, Ge11 2.44", "H146": "Ge12 1.53"}, "loewdin_charges_e": {"Ge11": 0.04, "Ge12": 0.07, "As145": 0.06, "H146": -0.01, "mean of all atoms": 0.04}, "gap_eV": {"r²SCAN+rVV10": 0.64, "HSE06-D3(BJ)": 1.02}, "dipole_e_Å": -0.25}]}, "structures": {"about": "Positions in Å of the reacting groups and the atoms that hold them, with the vacuum along +z. The slab is periodic in its plane, so two bonded atoms may be printed a cell apart. The minima and saddles are r²SCAN+rVV10's.", "the path's start": "Ge11 8.50 7.69 14.81; Ge12 10.99 7.69 15.46; Si23 7.80 5.64 13.75; Si24 11.42 5.88 13.82; Si27 7.80 9.73 13.75; Si28 11.42 9.50 13.82; As145 7.14 7.68 16.92; H146 7.25 6.49 17.82; H147 5.64 7.74 16.71; H148 7.34 8.79 17.91", "the saddle": "Ge11 8.40 7.68 14.82; Ge12 10.89 7.68 15.25; Si23 7.79 5.63 13.77; Si24 11.43 5.82 13.78; Si27 7.79 9.74 13.78; Si28 11.44 9.55 13.80; As145 8.40 7.64 17.28; H146 10.08 7.44 17.07; H147 7.36 6.97 18.16; H148 8.28 9.07 17.73", "the path's end": "Ge11 8.26 7.69 15.02; Ge12 10.76 7.69 15.06; Si23 7.80 5.68 13.78; Si24 11.42 5.78 13.76; Si27 7.80 9.69 13.78; Si28 11.42 9.59 13.76; As145 7.33 7.58 17.28; H146 11.37 7.69 16.47; H147 5.93 7.50 16.69; H148 7.25 9.10 17.35"}, "notes_on_the_results": {"doubts": ["In the adsorbed complex the molecule is bonded to Si16, outside the named site. So a value that counts from or to that complex isn't this site's own."]}, "run_times": ["relaxations with the learned potential PET-MAD and D3(BJ) (144 atoms): 112 s on 8 vCPUs (AMD EPYC).", "r²SCAN+rVV10 relaxation in our DFT code, with the learned potential PET-MAD choosing the steps, 5 runs (144 to 148 atoms): 55 to 116 s each on 16 vCPUs (AMD EPYC).", "r²SCAN+rVV10 single point in our DFT code, with a search for lower electronic states, 8 runs (144 to 148 atoms): 121 to 252 s each on 16 vCPUs (AMD EPYC).", "search for the step's paths with the learned potential PET-MAD and D3(BJ), 2 runs (148 to 162 atoms): 3,282 to 5,016 s each on 16 vCPUs (AMD EPYC).", "r²SCAN+rVV10 relaxation of a molecule in our DFT code, with the learned potential PET-MAD choosing the steps (4 atoms): 14 s on 8 vCPUs (AMD EPYC).", "r²SCAN+rVV10 single point of a molecule in our DFT code, with a search for lower electronic states (4 atoms): 15 s on 8 vCPUs (AMD EPYC).", "r²SCAN+rVV10 search for saddles and their ends in our DFT code, with the learned potential PET-MAD choosing the steps (148 atoms): 1,623 s on 16 vCPUs (AMD EPYC).", "rev-vdW-DF2 single point of a molecule in our DFT code, with a search for lower electronic states (4 atoms): 11 s on 8 vCPUs (AMD EPYC).", "RPBE single point of a molecule in our DFT code, with a search for lower electronic states (4 atoms): 7 s on 8 vCPUs (AMD EPYC).", "HSE06-D3(BJ) single point of a molecule in our DFT code, with a search for lower electronic states (4 atoms): 12 s on 8 vCPUs (AMD EPYC).", "rev-vdW-DF2 single point in our DFT code, with a search for lower electronic states (144 atoms): 125 s on 16 vCPUs (Intel Xeon).", "RPBE single point in our DFT code, with a search for lower electronic states (144 atoms): 60 s on 16 vCPUs (AMD EPYC).", "HSE06-D3(BJ) single point in our DFT code, with a search for lower electronic states (144 atoms): 20 s on one H200.", "rev-vdW-DF2 single points on 3 structures in our DFT code, with a search for lower electronic states (148 atoms): 258 s on 16 vCPUs (AMD EPYC).", "RPBE single points on 3 structures in our DFT code, with a search for lower electronic states (148 atoms): 183 s on 16 vCPUs (AMD EPYC).", "HSE06-D3(BJ) single points on 3 structures in our DFT code, with a search for lower electronic states (148 atoms): 62 s on one H200.", "r²SCAN+rVV10 force constants by finite differences in our DFT code, 4 runs (144 to 148 atoms): 320 to 832 s each on 16 vCPUs (AMD EPYC).", "r²SCAN+rVV10 force constants by finite differences in our DFT code (4 atoms): 38 s on 8 vCPUs (AMD EPYC)."]}